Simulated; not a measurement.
{"formula": "Li8RhO6", "space_group": "R-3", "property": "effective masses", "method": {"name": "r²SCAN without spin–orbit coupling or phonons, as the bare bands' conductivity masses, averaged over each edge's carriers at 300 K", "program": "The DFT code and BoltzTraP2 26.3.1"}, "notes": ["A carrier's mass is the harmonic mean over directions.", "The distance to the next band is the least at one k-point, among the states within 0.1 eV of the edge.", "The masses are averaged over magnetic domains.", "The moments are held in their order, which a real crystal may have lost at 300 K. Another order, even of nearly the same energy, can halve or double a heavy mass.", "The remaining notes are on the crystal's structure and ground state.", "r²SCAN can choose the wrong magnetic order, or give one to a crystal that really has none."], "caution": "Some of these results are doubtful; see the notes after them.", "values": {"electron_mass_mₑ": 18, "electron_masses_by_direction_mₑ": {"in the ab plane": 16, "along c": 24}, "electron_density_of_states_mass_mₑ": 13, "effective_density_of_conduction_states_at_300_K_per_cm3": 1.2e+21, "distance_to_the_next_conduction_band_of_its_spin_eV": 2.05, "hole_mass_mₑ": 4.5, "hole_masses_by_direction_mₑ": {"in the ab plane": 5.6, "along c": 3.2}, "hole_density_of_states_mass_mₑ": 4.3, "effective_density_of_valence_states_at_300_K_per_cm3": 2.2e+20, "distance_to_the_next_valence_band_of_its_spin_eV": 0.09}, "structure": {"cell": {"a": 5.372, "c": 14.88}, "sites": [["Li", "6c", 0, 0, 0.3407], ["Li", "18f", 0.0172, 0.3178, 0.2161], ["Rh", "3a", 0, 0, 0], ["O", "18f", 0.0104, 0.3151, 0.0795]], "relaxed_in": "r²SCAN", "starting_structure": "a calculated one, made by putting other elements into a structure from the Materials Project or the Crystallography Open Database and relaxing it with the learned potential PET-OMat"}, "ground_state": {"method": "r²SCAN", "program": "dft", "energy_above_hull_meV_per_atom": 8, "magnetic_order": "antiferromagnetic"}, "notes_on_the_results": {"notes": ["The gap of these bands, 0.24 eV, is well under HSE06's, 1.75, but HSE06 can overstate the gaps of such compounds, so either may be the nearer.", "The real crystal may be a metal, without these band edges.", "The magnetic cell is twice as large as the crystal's primitive cell. That folds the bands, so the next band can be the same one, brought from another wavevector.", "The remaining notes are on the crystal's structure and ground state.", "In its magnetic order, a distortion strains the crystal by up to 1.3% and shifts atoms by up to 0.06 Å, which is averaged out in the structure that is given.", "Without a U, the gap in r²SCAN of a compound with moments on an open d shell can be several times too narrow.", "The ground state leaves out spin–orbit coupling, which is strong on Rh, and can change or remove the moments, and with them the order and any gap."], "on_the_method": {"known_error": "We have no test on magnets or on bands as narrow as its electrons' and holes', whose masses depend strongly on the functional, and whose real carriers often hop as small polarons."}}, "run_times": {"this_property": ["r²SCAN single point with band energies, 4 runs (30 atoms, 400 k-points, spin-polarised): from 92 s (bands at 114 k-points) to 2.8 min (bands at 320 k-points) on 16 vCPUs (Intel Xeon), summing to 8.2 min.", "BoltzTraP2, band interpolation and Boltzmann transport (30 atoms, 10 bands, 363 irreducible k-points): 6 s on 4 vCPUs (AMD EPYC).", "Together these used 2.2 vCPU-hours."]}}